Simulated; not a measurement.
{"formula": "Ca4InAl", "space_group": "C2/c", "property": "plasma frequency and Fermi velocity", "method": {"name": "r²SCAN", "program": "The DFT code and BoltzTraP2 26.3.1", "known_error": "In our tests on 28 metals, its plasma frequencies missed the measured ones by 13% in the median and were mostly too high, most of all in the magnets Fe and FeSn, at 1.7 and 2.6 times the measured."}, "notes": ["BoltzTraP2 interpolated the bands from 3145 irreducible k-points. The sums over the Fermi surface are at 300 K, without spin–orbit coupling. The plasma frequency is Drude's, unscreened. All electrons are taken to have one mean free path λ, which isn't calculated. Correlations that make electrons heavier are left out."], "caution": "Some of these results are doubtful; see the notes after them.", "values": {"plasma_frequency_eV": 2.52, "rms_fermi_velocity_1e5_m_per_s": 4.52, "resistivity_times_mean_free_path_1e-16_ohm_m2": 40.2, "lowest_plasma_frequency_eV": 0.67, "highest_plasma_frequency_eV": 4.25, "resistivity_times_mean_free_path_along_best_axis_1e-16_ohm_m2": 14.7, "resistivity_times_mean_free_path_along_worst_axis_1e-16_ohm_m2": 303}, "structure": {"cell": {"a": 9.538, "b": 14.671, "c": 5.899, "beta": 110.02}, "sites": [["Ca", "8f", 0.1225, 0.1787, 0.0698], ["Ca", "8f", 0.194, 0.4291, 0.3389], ["In", "4e", 0, 0.6343, 0.25], ["Al", "4e", 0, 0.0027, 0.25]], "relaxed_in": "r²SCAN", "starting_structure": "a calculated one from the Alexandria database"}, "ground_state": {"method": "r²SCAN", "program": "dft", "energy_above_hull_meV_per_atom": 62, "magnetic_order": "none"}, "notes_on_the_results": {"notes": ["The plasma frequency is 4.25 eV along c, 0.70 normal to the bc plane and 0.67 along b, with a root mean square of 2.52. On their own k-mesh, these sums have 0.38 states per eV and atom at the Fermi level.", "The resistivity times λ is 14.7 × 10⁻¹⁶ Ω m² along c, 294 normal to the bc plane and 303 along b, with a harmonic mean of 40.2.", "Its free electrons move almost only along one direction. Such a metal often opens a gap by a Peierls distortion, which needs a larger cell or less symmetry than the relaxation allows."]}, "run_times": {"this_property": ["r²SCAN single point with band energies, 10 runs (12 atoms, 128 k-points): from 12 s (bands at 63 k-points) to 63 s (bands at 1,573 k-points) on 16 vCPUs (AMD EPYC), summing to 5.2 min.", "BoltzTraP2, band interpolation and Boltzmann transport, 5 runs (12 atoms, 7 bands): from 4 s (63 irreducible k-points) to 76 s (3,145 irreducible k-points) on 4 vCPUs (AMD EPYC), summing to 99 s.", "Together these used 90 vCPU-minutes."]}}